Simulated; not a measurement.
{"series": "Core levels after adsorption of MoOCl4 on monoclinic HfO₂(-111)", "what_changes": "how the surface is ended", "about": "These values are gathered from the members' own records, and the series may have further members that aren't given here. A pair of members is compared in the methods that have both. The methods disagree on it if two put it in opposite orders, each by more than any stated margin, and it's otherwise too close to tell if one is within that margin. Signs are counted likewise. A percentage is null where the mean size is within the margin. Agreement between methods doesn't show that they're right.", "quantities": [{"quantity": "Mo 3d5/2 binding energy from the clean face's vacuum level, in eV", "methods_and_checks": ["Plane-wave PAW DFT in VASP 6.6.1, as the difference of total energies with and without a core hole, corrected on a surface for the hole's periodic images. Each functional takes the same structure, which r²SCAN+rVV10 in our DFT code relaxed, mostly from a learned potential's proposal. Each element's binding energies are tied to one measured line, so the functionals' agreement on their size shows little, and it's their changes between members that test them. The runs have a frozen core, and on our test molecules r²SCAN's 2p shifts of Al, Si, P and S were on average 6 to 7% larger than all-electron PySCF's, by up to 0.6 eV, and some metals' were off by as large a share or more. A small shift whose initial- and final-state parts nearly cancel can be off by a larger one. A member with unlike atoms of an element gives the sort that its note names. Unless the quantity names an element, that atom can be of another element from one member to the next, as the one that binds comes first. Outside metals each face has its own zero, its vacuum level, so a change of binding energy between faces includes that of their potentials, and spectra wouldn't show it as it stands. Members can differ in their site and coverage, and their own records have the known errors."], "members": [{"member": "bare monoclinic HfO₂(-111)", "note": "3d5/2 of Mo in MoOCl4, bonded to O and 4 Cl, and to O of the surface; its own record has a doubt; its sort is unchecked against measurements. Its energy was slow to settle, probably as electrons drifted into a level that the hole pulls down, so every functional's value may include some or all of that transfer. Its values, but for PBEsol's, are from a second start, which stops sooner, with less transfer of electrons, and where a transfer is real the first may be the better.", "r²SCAN": 237.92, "HSE06": 238.77, "PBEsol": 237.34}, {"member": "fluorinated monoclinic HfO₂(-111), with 18.3 F per nm²", "note": "3d5/2 of Mo in MoOCl4, bonded to O and 4 Cl, and to F of the surface; its own record has a doubt; its sort is unchecked against measurements", "r²SCAN": 239.12, "HSE06": 239.86, "PBEsol": 238.5}, {"member": "hydroxylated monoclinic HfO₂(-111), with 2.3 terminal OH and 2.3 bridging OH per nm²", "note": "3d5/2 of Mo in MoOCl4, bonded to O and 4 Cl, and to O of the surface; its own record has a doubt; its sort is unchecked against measurements. Its energy was slow to settle, probably as electrons drifted into a level that the hole pulls down, so every functional's value may include some or all of that transfer.", "r²SCAN": 237.76, "HSE06": 238.69, "PBEsol": 237.19}], "agreement": {"margin": 0.1, "all methods": {"on_each_member's_sign": {"agree": 3, "disagree": 0}, "on_each_pair's_order": {"agree": 2, "disagree": 0, "too_close_to_tell": 1}}, "HSE06 against r²SCAN": {"on_each_member's_sign": {"agree": 3, "disagree": 0}, "on_each_pair's_order": {"agree": 2, "disagree": 0, "too_close_to_tell": 1}, "mean_difference": 0.84, "mean_absolute_difference_as_percent_of_the_mean_size": 0.4, "mean_absolute_difference_in_changes_between_members_as_percent_of_their_mean_size": 14.0}, "PBEsol against r²SCAN": {"on_each_member's_sign": {"agree": 3, "disagree": 0}, "on_each_pair's_order": {"agree": 3, "disagree": 0}, "mean_difference": -0.59, "mean_absolute_difference_as_percent_of_the_mean_size": 0.2, "mean_absolute_difference_in_changes_between_members_as_percent_of_their_mean_size": 3.7}}}, {"quantity": "shift from free MoOCl4's Mo bonded to O and 4 Cl, in eV", "methods_and_checks": ["Plane-wave PAW DFT in VASP 6.6.1, as the difference of total energies with and without a core hole, corrected on a surface for the hole's periodic images. Each functional takes the same structure, which r²SCAN+rVV10 in our DFT code relaxed, mostly from a learned potential's proposal. Each element's binding energies are tied to one measured line, so the functionals' agreement on their size shows little, and it's their changes between members that test them. The runs have a frozen core, and on our test molecules r²SCAN's 2p shifts of Al, Si, P and S were on average 6 to 7% larger than all-electron PySCF's, by up to 0.6 eV, and some metals' were off by as large a share or more. A small shift whose initial- and final-state parts nearly cancel can be off by a larger one. A member with unlike atoms of an element gives the sort that its note names. Unless the quantity names an element, that atom can be of another element from one member to the next, as the one that binds comes first. Outside metals each face has its own zero, its vacuum level, so a change of binding energy between faces includes that of their potentials, and spectra wouldn't show it as it stands. Members can differ in their site and coverage, and their own records have the known errors."], "members": [{"member": "bare monoclinic HfO₂(-111)", "note": "3d5/2 of Mo in MoOCl4, bonded to O and 4 Cl, and to O of the surface; counted from free MoOCl4's Mo bonded to O and 4 Cl; its own record has a doubt; its sort is unchecked against measurements. Its energy was slow to settle, probably as electrons drifted into a level that the hole pulls down, so every functional's value may include some or all of that transfer. Its values, but for PBEsol's, are from a second start, which stops sooner, with less transfer of electrons, and where a transfer is real the first may be the better.", "r²SCAN": -2.16, "HSE06": -2.02, "PBEsol": -2.19}, {"member": "fluorinated monoclinic HfO₂(-111), with 18.3 F per nm²", "note": "3d5/2 of Mo in MoOCl4, bonded to O and 4 Cl, and to F of the surface; counted from free MoOCl4's Mo bonded to O and 4 Cl; its own record has a doubt; its sort is unchecked against measurements", "r²SCAN": -0.96, "HSE06": -0.92, "PBEsol": -1.03}, {"member": "hydroxylated monoclinic HfO₂(-111), with 2.3 terminal OH and 2.3 bridging OH per nm²", "note": "3d5/2 of Mo in MoOCl4, bonded to O and 4 Cl, and to O of the surface; counted from free MoOCl4's Mo bonded to O and 4 Cl; its own record has a doubt; its sort is unchecked against measurements. Its energy was slow to settle, probably as electrons drifted into a level that the hole pulls down, so every functional's value may include some or all of that transfer.", "r²SCAN": -2.31, "HSE06": -2.1, "PBEsol": -2.35}], "agreement": {"margin": 0.1, "all methods": {"on_each_member's_sign": {"agree": 3, "disagree": 0}, "on_each_pair's_order": {"agree": 2, "disagree": 0, "too_close_to_tell": 1}}, "HSE06 against r²SCAN": {"on_each_member's_sign": {"agree": 3, "disagree": 0}, "on_each_pair's_order": {"agree": 2, "disagree": 0, "too_close_to_tell": 1}, "mean_difference": 0.13, "mean_absolute_difference_as_percent_of_the_mean_size": 7.2, "mean_absolute_difference_in_changes_between_members_as_percent_of_their_mean_size": 12.6}, "PBEsol against r²SCAN": {"on_each_member's_sign": {"agree": 3, "disagree": 0}, "on_each_pair's_order": {"agree": 3, "disagree": 0}, "mean_difference": -0.0467, "mean_absolute_difference_as_percent_of_the_mean_size": 2.6, "mean_absolute_difference_in_changes_between_members_as_percent_of_their_mean_size": 3.0}}}, {"quantity": "Cl 2p3/2 binding energy from the clean face's vacuum level, in eV", "methods_and_checks": ["Plane-wave PAW DFT in VASP 6.6.1, as the difference of total energies with and without a core hole, corrected on a surface for the hole's periodic images. Each functional takes the same structure, which r²SCAN+rVV10 in our DFT code relaxed, mostly from a learned potential's proposal. Each element's binding energies are tied to one measured line, so the functionals' agreement on their size shows little, and it's their changes between members that test them. The runs have a frozen core, and on our test molecules r²SCAN's 2p shifts of Al, Si, P and S were on average 6 to 7% larger than all-electron PySCF's, by up to 0.6 eV, and some metals' were off by as large a share or more. A small shift whose initial- and final-state parts nearly cancel can be off by a larger one. A member with unlike atoms of an element gives the sort that its note names. Unless the quantity names an element, that atom can be of another element from one member to the next, as the one that binds comes first. Outside metals each face has its own zero, its vacuum level, so a change of binding energy between faces includes that of their potentials, and spectra wouldn't show it as it stands. Members can differ in their site and coverage, and their own records have the known errors."], "members": [{"member": "bare monoclinic HfO₂(-111)", "note": "2p3/2 of Cl in MoOCl4, bonded to Mo, and to Hf of the surface; the mean of 1 at 203.48 and 1 at 203.76 in r²SCAN; its sort is unchecked against measurements", "r²SCAN": 203.62, "HSE06": 203.67, "PBEsol": 203.66}, {"member": "fluorinated monoclinic HfO₂(-111), with 18.3 F per nm²", "note": "2p3/2 of Cl in MoOCl4, bonded to Mo; its sort is unchecked against measurements", "r²SCAN": 204.63, "HSE06": 204.69, "PBEsol": 204.6}, {"member": "hydroxylated monoclinic HfO₂(-111), with 2.3 terminal OH and 2.3 bridging OH per nm²", "note": "2p3/2 of Cl in MoOCl4, bonded to Mo, and to Hf of the surface; the mean of 1 at 203.40 and 1 at 203.80 in r²SCAN; its own record has a doubt; its sort is unchecked against measurements", "r²SCAN": 203.6, "HSE06": 203.65, "PBEsol": 203.62}], "agreement": {"margin": 0.1, "all methods": {"on_each_member's_sign": {"agree": 3, "disagree": 0}, "on_each_pair's_order": {"agree": 2, "disagree": 0, "too_close_to_tell": 1}}, "HSE06 against r²SCAN": {"on_each_member's_sign": {"agree": 3, "disagree": 0}, "on_each_pair's_order": {"agree": 2, "disagree": 0, "too_close_to_tell": 1}, "mean_difference": 0.0533, "mean_absolute_difference_as_percent_of_the_mean_size": 0.0, "mean_absolute_difference_in_changes_between_members_as_percent_of_their_mean_size": 1.0}, "PBEsol against r²SCAN": {"on_each_member's_sign": {"agree": 3, "disagree": 0}, "on_each_pair's_order": {"agree": 2, "disagree": 0, "too_close_to_tell": 1}, "mean_difference": 0.01, "mean_absolute_difference_as_percent_of_the_mean_size": 0.0, "mean_absolute_difference_in_changes_between_members_as_percent_of_their_mean_size": 6.8}}}, {"quantity": "shift from free MoOCl4's Cl bonded to Mo, in eV", "methods_and_checks": ["Plane-wave PAW DFT in VASP 6.6.1, as the difference of total energies with and without a core hole, corrected on a surface for the hole's periodic images. Each functional takes the same structure, which r²SCAN+rVV10 in our DFT code relaxed, mostly from a learned potential's proposal. Each element's binding energies are tied to one measured line, so the functionals' agreement on their size shows little, and it's their changes between members that test them. The runs have a frozen core, and on our test molecules r²SCAN's 2p shifts of Al, Si, P and S were on average 6 to 7% larger than all-electron PySCF's, by up to 0.6 eV, and some metals' were off by as large a share or more. A small shift whose initial- and final-state parts nearly cancel can be off by a larger one. A member with unlike atoms of an element gives the sort that its note names. Unless the quantity names an element, that atom can be of another element from one member to the next, as the one that binds comes first. Outside metals each face has its own zero, its vacuum level, so a change of binding energy between faces includes that of their potentials, and spectra wouldn't show it as it stands. Members can differ in their site and coverage, and their own records have the known errors."], "members": [{"member": "bare monoclinic HfO₂(-111)", "note": "2p3/2 of Cl in MoOCl4, bonded to Mo, and to Hf of the surface; the mean of 1 at -2.31 and 1 at -2.03 in r²SCAN; counted from free MoOCl4's Cl bonded to Mo; its sort is unchecked against measurements", "r²SCAN": -2.17, "HSE06": -2.17, "PBEsol": -2.15}, {"member": "fluorinated monoclinic HfO₂(-111), with 18.3 F per nm²", "note": "2p3/2 of Cl in MoOCl4, bonded to Mo; counted from free MoOCl4's Cl bonded to Mo; its sort is unchecked against measurements", "r²SCAN": -1.16, "HSE06": -1.15, "PBEsol": -1.21}, {"member": "hydroxylated monoclinic HfO₂(-111), with 2.3 terminal OH and 2.3 bridging OH per nm²", "note": "2p3/2 of Cl in MoOCl4, bonded to Mo, and to Hf of the surface; the mean of 1 at -2.40 and 1 at -1.99 in r²SCAN; counted from free MoOCl4's Cl bonded to Mo; its own record has a doubt; its sort is unchecked against measurements", "r²SCAN": -2.19, "HSE06": -2.2, "PBEsol": -2.2}], "agreement": {"margin": 0.1, "all methods": {"on_each_member's_sign": {"agree": 3, "disagree": 0}, "on_each_pair's_order": {"agree": 2, "disagree": 0, "too_close_to_tell": 1}}, "HSE06 against r²SCAN": {"on_each_member's_sign": {"agree": 3, "disagree": 0}, "on_each_pair's_order": {"agree": 2, "disagree": 0, "too_close_to_tell": 1}, "mean_difference": 0.0, "mean_absolute_difference_as_percent_of_the_mean_size": 0.4, "mean_absolute_difference_in_changes_between_members_as_percent_of_their_mean_size": 1.9}, "PBEsol against r²SCAN": {"on_each_member's_sign": {"agree": 3, "disagree": 0}, "on_each_pair's_order": {"agree": 2, "disagree": 0, "too_close_to_tell": 1}, "mean_difference": -0.0133, "mean_absolute_difference_as_percent_of_the_mean_size": 1.4, "mean_absolute_difference_in_changes_between_members_as_percent_of_their_mean_size": 6.8}}}, {"quantity": "O 1s binding energy from the clean face's vacuum level, in eV", "methods_and_checks": ["Plane-wave PAW DFT in VASP 6.6.1, as the difference of total energies with and without a core hole, corrected on a surface for the hole's periodic images. Each functional takes the same structure, which r²SCAN+rVV10 in our DFT code relaxed, mostly from a learned potential's proposal. Each element's binding energies are tied to one measured line, so the functionals' agreement on their size shows little, and it's their changes between members that test them. The runs have a frozen core, and on our test molecules r²SCAN's 2p shifts of Al, Si, P and S were on average 6 to 7% larger than all-electron PySCF's, by up to 0.6 eV, and some metals' were off by as large a share or more. A small shift whose initial- and final-state parts nearly cancel can be off by a larger one. A member with unlike atoms of an element gives the sort that its note names. Unless the quantity names an element, that atom can be of another element from one member to the next, as the one that binds comes first. Outside metals each face has its own zero, its vacuum level, so a change of binding energy between faces includes that of their potentials, and spectra wouldn't show it as it stands. Members can differ in their site and coverage, and their own records have the known errors."], "members": [{"member": "bare monoclinic HfO₂(-111)", "note": "1s of O in MoOCl4, bonded to Mo; its own record has a doubt; its sort is unchecked against measurements. Its energy was slow to settle, probably as electrons drifted into a level that the hole pulls down, so every functional's value may include some or all of that transfer.", "r²SCAN": 536.79, "HSE06": 536.97, "PBEsol": 536.77}, {"member": "fluorinated monoclinic HfO₂(-111), with 18.3 F per nm²", "note": "1s of O in MoOCl4, bonded to Mo; its sort is unchecked against measurements", "r²SCAN": 538.0, "HSE06": 538.16, "PBEsol": 537.94}, {"member": "hydroxylated monoclinic HfO₂(-111), with 2.3 terminal OH and 2.3 bridging OH per nm²", "note": "1s of O in MoOCl4, bonded to Mo; its own record has a doubt; its sort is unchecked against measurements. Its energy was slow to settle, probably as electrons drifted into a level that the hole pulls down, so every functional's value may include some or all of that transfer.", "r²SCAN": 536.74, "HSE06": 536.93, "PBEsol": 536.69}], "agreement": {"margin": 0.1, "all methods": {"on_each_member's_sign": {"agree": 3, "disagree": 0}, "on_each_pair's_order": {"agree": 2, "disagree": 0, "too_close_to_tell": 1}}, "HSE06 against r²SCAN": {"on_each_member's_sign": {"agree": 3, "disagree": 0}, "on_each_pair's_order": {"agree": 2, "disagree": 0, "too_close_to_tell": 1}, "mean_difference": 0.177, "mean_absolute_difference_as_percent_of_the_mean_size": 0.0, "mean_absolute_difference_in_changes_between_members_as_percent_of_their_mean_size": 2.4}, "PBEsol against r²SCAN": {"on_each_member's_sign": {"agree": 3, "disagree": 0}, "on_each_pair's_order": {"agree": 2, "disagree": 0, "too_close_to_tell": 1}, "mean_difference": -0.0433, "mean_absolute_difference_as_percent_of_the_mean_size": 0.0, "mean_absolute_difference_in_changes_between_members_as_percent_of_their_mean_size": 3.2}}}, {"quantity": "shift from free MoOCl4's O bonded to Mo, in eV", "methods_and_checks": ["Plane-wave PAW DFT in VASP 6.6.1, as the difference of total energies with and without a core hole, corrected on a surface for the hole's periodic images. Each functional takes the same structure, which r²SCAN+rVV10 in our DFT code relaxed, mostly from a learned potential's proposal. Each element's binding energies are tied to one measured line, so the functionals' agreement on their size shows little, and it's their changes between members that test them. The runs have a frozen core, and on our test molecules r²SCAN's 2p shifts of Al, Si, P and S were on average 6 to 7% larger than all-electron PySCF's, by up to 0.6 eV, and some metals' were off by as large a share or more. A small shift whose initial- and final-state parts nearly cancel can be off by a larger one. A member with unlike atoms of an element gives the sort that its note names. Unless the quantity names an element, that atom can be of another element from one member to the next, as the one that binds comes first. Outside metals each face has its own zero, its vacuum level, so a change of binding energy between faces includes that of their potentials, and spectra wouldn't show it as it stands. Members can differ in their site and coverage, and their own records have the known errors."], "members": [{"member": "bare monoclinic HfO₂(-111)", "note": "1s of O in MoOCl4, bonded to Mo; counted from free MoOCl4's O bonded to Mo; its own record has a doubt; its sort is unchecked against measurements. Its energy was slow to settle, probably as electrons drifted into a level that the hole pulls down, so every functional's value may include some or all of that transfer.", "r²SCAN": -2.33, "HSE06": -2.26, "PBEsol": -2.34}, {"member": "fluorinated monoclinic HfO₂(-111), with 18.3 F per nm²", "note": "1s of O in MoOCl4, bonded to Mo; counted from free MoOCl4's O bonded to Mo; its sort is unchecked against measurements", "r²SCAN": -1.11, "HSE06": -1.06, "PBEsol": -1.18}, {"member": "hydroxylated monoclinic HfO₂(-111), with 2.3 terminal OH and 2.3 bridging OH per nm²", "note": "1s of O in MoOCl4, bonded to Mo; counted from free MoOCl4's O bonded to Mo; its own record has a doubt; its sort is unchecked against measurements. Its energy was slow to settle, probably as electrons drifted into a level that the hole pulls down, so every functional's value may include some or all of that transfer.", "r²SCAN": -2.38, "HSE06": -2.29, "PBEsol": -2.43}], "agreement": {"margin": 0.1, "all methods": {"on_each_member's_sign": {"agree": 3, "disagree": 0}, "on_each_pair's_order": {"agree": 2, "disagree": 0, "too_close_to_tell": 1}}, "HSE06 against r²SCAN": {"on_each_member's_sign": {"agree": 3, "disagree": 0}, "on_each_pair's_order": {"agree": 2, "disagree": 0, "too_close_to_tell": 1}, "mean_difference": 0.07, "mean_absolute_difference_as_percent_of_the_mean_size": 3.6, "mean_absolute_difference_in_changes_between_members_as_percent_of_their_mean_size": 3.1}, "PBEsol against r²SCAN": {"on_each_member's_sign": {"agree": 3, "disagree": 0}, "on_each_pair's_order": {"agree": 2, "disagree": 0, "too_close_to_tell": 1}, "mean_difference": -0.0433, "mean_absolute_difference_as_percent_of_the_mean_size": 2.2, "mean_absolute_difference_in_changes_between_members_as_percent_of_their_mean_size": 4.7}}}, {"quantity": "shift from the substrate's own line, of a surface atom that the species has changed, in eV", "methods_and_checks": ["Plane-wave PAW DFT in VASP 6.6.1, as the difference of total energies with and without a core hole, corrected on a surface for the hole's periodic images. Each functional takes the same structure, which r²SCAN+rVV10 in our DFT code relaxed, mostly from a learned potential's proposal. Each element's binding energies are tied to one measured line, so the functionals' agreement on their size shows little, and it's their changes between members that test them. The runs have a frozen core, and on our test molecules r²SCAN's 2p shifts of Al, Si, P and S were on average 6 to 7% larger than all-electron PySCF's, by up to 0.6 eV, and some metals' were off by as large a share or more. A small shift whose initial- and final-state parts nearly cancel can be off by a larger one. A member with unlike atoms of an element gives the sort that its note names. Unless the quantity names an element, that atom can be of another element from one member to the next, as the one that binds comes first. Outside metals each face has its own zero, its vacuum level, so a change of binding energy between faces includes that of their potentials, and spectra wouldn't show it as it stands. Members can differ in their site and coverage, and their own records have the known errors."], "members": [{"member": "bare monoclinic HfO₂(-111)", "note": "4f7/2 of surface Hf bonded to 6 O, and to Cl of the species; its sort is unchecked against measurements", "r²SCAN": 0.06, "HSE06": 0.08, "PBEsol": 0.03}, {"member": "hydroxylated monoclinic HfO₂(-111), with 2.3 terminal OH and 2.3 bridging OH per nm²", "note": "4f7/2 of surface Hf bonded to 6 O, and to Cl of the species; its own record has a doubt; its sort is unchecked against measurements", "r²SCAN": -0.07, "HSE06": -0.06, "PBEsol": -0.08}], "agreement": {"margin": 0.1, "all methods": {"on_each_member's_sign": {"agree": 0, "disagree": 0, "too_close_to_tell": 2}, "on_each_pair's_order": {"agree": 1, "disagree": 0}}, "HSE06 against r²SCAN": {"on_each_member's_sign": {"agree": 0, "disagree": 0, "too_close_to_tell": 2}, "on_each_pair's_order": {"agree": 1, "disagree": 0}, "mean_difference": 0.015, "mean_absolute_difference_as_percent_of_the_mean_size": null, "mean_absolute_difference_in_changes_between_members_as_percent_of_their_mean_size": 7.7}, "PBEsol against r²SCAN": {"on_each_member's_sign": {"agree": 0, "disagree": 0, "too_close_to_tell": 2}, "on_each_pair's_order": {"agree": 1, "disagree": 0}, "mean_difference": -0.02, "mean_absolute_difference_as_percent_of_the_mean_size": null, "mean_absolute_difference_in_changes_between_members_as_percent_of_their_mean_size": 15.4}}}]}